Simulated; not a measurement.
{"formula": "Cs2ScPu3O12", "space_group": "R-3m", "property": "band gap", "method": {"name": "HSE06, without phonons or spin–orbit coupling", "program": "dft", "known_error": "We have no test on such magnets, and in our tests on four magnetic dioxides of actinides HSE06 missed the measured gap by 0.3 eV on average."}, "notes": ["Spin–orbit coupling, which is left out, splits a partly filled f shell, and may change this gap markedly.", "The remaining notes are on the crystal's structure and ground state.", "A partly filled 5f shell has several states in r²SCAN, and a calculation can end in one that is up to 0.1 eV per atom above the lowest, with another gap and another ranking of the magnetic orders.", "r²SCAN puts the filled 5f levels of plutonium too high and the empty ones too low, so the real gap may be much wider than r²SCAN's, as it was by 1.5 to 2 eV in our tests of three dioxides.", "r²SCAN can choose the wrong magnetic order, or give one to a crystal that really has none."], "caution": "The crystal's structure or ground state is in some doubt; see the notes after the results.", "values": {"band_gap_eV": 2.48, "gap_type": "direct", "valence_top_at": "Γ", "conduction_bottom_at": "Γ", "least_direct_gap_eV": 2.48, "band_gap_with_spin_orbit_eV": null}, "structure": {"cell": {"a": 7.874, "c": 17.954}, "sites": [["Cs", "6c", 0, 0, 0.3744], ["Sc", "3a", 0, 0, 0], ["Pu", "9d", 0.5, 0, 0.5], ["O", "18h", 0.1271, 0.8729, 0.1913], ["O", "18h", 0.1272, 0.8728, 0.9351]], "relaxed_in": "r²SCAN", "starting_structure": "a calculated one from the Alexandria database"}, "ground_state": {"method": "r²SCAN", "program": "dft", "energy_above_hull_meV_per_atom": 48, "band_gap_eV": 0.89, "band_gap_with_spin_orbit_eV": 0.69, "magnetic_order": "ferrimagnetic"}, "notes_on_the_results": {"notes": ["Both edges belong to the majority spin.", "HSE06 with spin–orbit coupling isn't set up here for magnets. The change that the coupling makes in r²SCAN would leave a gap of 2.28 eV, but what it does to this partly filled shell there needn't hold in HSE06.", "The remaining notes are on the crystal's structure and ground state.", "The ground state's moments on plutonium are the spins alone, without the orbital moments that spin–orbit coupling brings. The real moments on plutonium, and their order, may be quite different, or they may vanish.", "In its magnetic order, a distortion strains the crystal by up to 0.8% and shifts atoms by up to 0.09 Å, which is averaged out in the structure that is given."]}, "run_times": {"this_property": ["HSE06 single point with band energies, 2 runs (18 atoms, 3×3×3 k-mesh, bands at 8 k-points, spin-polarised): 7.4 to 9.1 min each on 16 vCPUs (Intel Xeon).", "PBEsol+U single point, 2 runs (18 atoms, 2×2×2 k-mesh, spin-polarised): 24 to 28 s each on 4 vCPUs (Intel Xeon).", "PBEsol+U search for the lowest filling of the orbitals (18 atoms, 2×2×2 k-mesh, spin-polarised, light settings): 2.1 min on 4 vCPUs (Intel Xeon).", "Together these used 4.6 vCPU-hours."]}}